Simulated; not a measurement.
{"formula": "Sr3CuMnO6", "space_group": "C2/c", "property": "effective masses", "method": {"name": "r²SCAN+U without spin–orbit coupling or phonons, as the bare bands' conductivity masses, averaged over each edge's carriers at 300 K", "program": "The DFT code and BoltzTraP2 26.3.1"}, "notes": ["A carrier's mass is the harmonic mean over directions.", "The distance to the next band is the least at one k-point, among the states within 0.1 eV of the edge.", "The moments are held in their order, which a real crystal may have lost at 300 K. Another order, even of nearly the same energy, can halve or double a heavy mass.", "Values are capped at 50 mₑ. A heavier mass is only rough, and the interpolation's noise can make it far too light.", "These masses can depend strongly on the U, and with the same U two codes differed by a quarter in one of our tests. Real carriers in such a crystal may hop as small polarons, which are left out.", "Coordinates of k are in the reciprocal axes of the conventional cell.", "The remaining notes are on the crystal's structure and ground state.", "r²SCAN binds monovalent Cu in oxides too weakly against divalent Cu and the metal, by about 0.1 eV for each Cu atom in our test against measurement. So it makes Cu₂O unstable against CuO and Cu, though the real one is stable.", "r²SCAN+U can choose the wrong magnetic order, or give one to a crystal that really has none."], "caution": "Some of these results are doubtful; see the notes after them.", "values": {"electron_mass_mₑ": 11, "electron_masses_by_direction_mₑ": {"along c": 5.5, "normal to the bc plane": 12, "along b": "over 50"}, "electron_density_of_states_mass_mₑ": 9.8, "effective_density_of_conduction_states_at_300_K_per_cm3": 7.7e+20, "conduction_bottom_at": "Γ", "distance_to_the_next_conduction_band_of_its_spin_eV": 0.7, "hole_mass_mₑ": 10, "hole_masses_by_direction_mₑ": {"along c": 4.8, "normal to the bc plane": 13, "along b": "over 50"}, "hole_density_of_states_mass_mₑ": 13, "effective_density_of_valence_states_at_300_K_per_cm3": 1.2e+21, "valence_top_at": "near k = (0.4, 0.06, 0.43)", "distance_to_the_next_valence_band_of_its_spin_eV": 0.24}, "structure": {"cell": {"a": 9.092, "b": 9.65, "c": 6.635, "beta": 93.45}, "sites": [["Sr", "4e", 0, 0.1018, 0.25], ["Sr", "8f", 0.1843, 0.4262, 0.38], ["Cu", "4e", 0, 0.7009, 0.25], ["Mn", "4c", 0.25, 0.25, 0], ["O", "8f", 0.0622, 0.3356, 0.0393], ["O", "8f", 0.1478, 0.0821, 0.9278], ["O", "8f", 0.2166, 0.3118, 0.7233]], "relaxed_in": "r²SCAN+U (U = 1.7 eV on Mn)", "starting_structure": "a calculated one from the Open Quantum Materials Database"}, "ground_state": {"method": "r²SCAN+U", "program": "dft", "energy_above_hull_meV_per_atom": 16, "magnetic_order": "antiferromagnetic"}, "notes_on_the_results": {"notes": ["Electrons, whose edge lies at Γ: 5.49 mₑ along c, 11.6 normal to the bc plane and 160 along b, with a harmonic mean of 10.9. Their density-of-states mass, with all bands and valleys, is 9.81 mₑ. At the edge's own wavevector, the next band of its spin lies 0.74 eV higher. Among the states within 0.1 eV of the edge, that vertical distance falls to about 0.70 eV.", "Holes, whose edge lies at a point near k = (0.4, 0.06, 0.43): 4.81 mₑ along c, 13.0 normal to the bc plane and 130 along b, with a harmonic mean of 10.2. Their density-of-states mass, with all bands and valleys, is 12.9 mₑ. At the edge's own wavevector, the next band of its spin lies 0.46 eV lower. Among the states within 0.1 eV of the edge, that vertical distance falls to about 0.24 eV.", "The gap of these bands, 1.57 eV, is well under HSE06's, 3.63, but HSE06 can overstate the gaps of such compounds, so either may be the nearer.", "The remaining notes are on the crystal's structure and ground state.", "The crystal has moments on Cu, which has no U, and in our tests on such compounds the gap in r²SCAN+U was typically a third of HSE06's."], "on_the_method": {"known_error": "We have no test on magnets or on bands as narrow as its electrons' and holes', whose masses depend strongly on the functional and the U, and whose real carriers often hop as small polarons."}}, "run_times": {"this_property": ["r²SCAN+U single point with band energies, 5 runs (22 atoms, 128 k-points, spin-polarised): from 62 s (bands at 1 k-point) to 2.3 min (bands at 320 k-points) on 16 vCPUs (AMD EPYC), summing to 9.2 min.", "BoltzTraP2, band interpolation and Boltzmann transport (22 atoms, 8 bands, 354 irreducible k-points): 4 s on 4 vCPUs (AMD EPYC).", "Together these used 2.5 vCPU-hours."]}}